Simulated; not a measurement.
{"formula": "Na4OI2", "space_group": "I4/mmm", "property": "refractive index and optical absorption", "method": {"name": "r²SCAN by independent particles, moved to HSE06's gap, without excitons, local fields, phonons or spin–orbit coupling", "program": "dft", "known_error": "In our tests on 54 crystals with direct gaps over 1.2 eV, it missed the refractive index measured below the gap by 3% on average, while Abbe numbers were about a quarter too high, and absorption near the edge was often only half the measured."}, "notes": ["If p, d or f levels of I form a band edge, spin–orbit coupling mixes them, which can shrink the spread between polarisations.", "The onsets share the error of HSE06's gap. In our tests on 150 semiconductors to which it gave 1 to 4 eV, HSE06 missed the measured gap by 0.3 eV on average, and was up to about 1 eV too narrow in ionic ones.", "The remaining notes are on the crystal's structure and ground state.", "The gap in r²SCAN is typically 20 to 30% too narrow, by our tests."], "caution": "Some of these results are doubtful; see the notes after them.", "values": {"refractive_index_at_long_wavelengths": 1.8, "electronic_permittivity": 3.23, "refractive_index_at_589_nm": 1.84, "refractive_index_at_589_nm_by_polarisation": {"across c": 1.84, "along c": 1.85}, "birefringence_at_long_wavelengths": 0.002, "birefringence_at_589_nm": 0.002, "abbe_number": 23, "onset_of_direct_absorption_at_1_per_μm_eV": 3.73, "onset_above_band_gap_eV": 0.07, "onset_of_direct_absorption_at_10_per_μm_eV": 5.14, "direct_absorption_at_589_nm_per_μm": 0, "efficiency_of_an_ideal_solar_cell_0.5_μm_thick_by_direct_absorption_percent": 0.5}, "structure": {"cell": {"a": 4.642, "c": 15.936}, "sites": [["Na", "4c", 0, 0.5, 0], ["Na", "4e", 0, 0, 0.142], ["O", "2a", 0, 0, 0], ["I", "4e", 0, 0, 0.348]], "relaxed_in": "r²SCAN", "starting_structure": "a measured one from the Crystallography Open Database"}, "ground_state": {"method": "r²SCAN", "program": "dft", "energy_above_hull_meV_per_atom": 0, "magnetic_order": "none"}, "notes_on_the_results": {"notes": ["Every transition is moved up by 0.65 eV, which makes the least direct gap 3.66 eV, as in HSE06. That is also its band gap.", "The transition across r²SCAN's least direct gap, at Γ, is allowed: its Kane energy 2|p|²/m is 2.01 eV, as a mean over polarisations (3.0 across c and 0.00 along c). That is summed over the 2 transitions within about 0.03 eV of the lowest.", "Some polarisation reaches 1 per μm at 3.69 eV, and at 3.84 eV all of them do, a spread of 0.15 eV. By axis, it is first reached at 3.69 eV across c and 3.84 eV along c.", "Up to 11 eV, the mean ε₂, smoothed, has peaks of 2.3 at 5.7 eV, 6.5 at 7.8 eV and 6.6 at 8.6 eV.", "Spin–orbit coupling, which is left out, narrows the least direct gap by 0.06 eV, and may move the onsets by as much."]}, "run_times": {"this_property": ["HSE06 single point with band energies (7 atoms, 32 k-points, bands at 2 k-points): 13 s on 16 vCPUs (AMD EPYC).", "r²SCAN single point with independent-particle optics, 2 runs (7 atoms, 100 k-points): 11 s (1 k-point for the optics, 15 empty bands) and 47 s (32 empty bands) on 4 vCPUs.", "Together these used 7.3 vCPU-minutes."]}}